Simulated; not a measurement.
{"formula": "Na3ScAl2Se6", "space_group": "C2/m", "property": "Bader charges", "method": {"name": "r²SCAN, with Bader's analysis of the density", "program": "our DFT code", "known_error": "In our tests on over 100 crystals, our DFT code's and VASP's mean charges of an element differed by 0.01 e in the median, and by about 0.3 e at most, in perchlorates, where our DFT code's match a calculation with all the electrons."}, "notes": ["A Bader charge is not an oxidation state: in a salt it's usually smaller, and in an alloy it also counts how the atoms share the space.", "Our own script averages the atoms' charges, and gives any maximum of the density on a bond between two like atoms of a non-metal or metalloid to those atoms.", "The remaining notes are on the crystal's structure and ground state.", "The gap in r²SCAN is typically 20 to 30% too narrow, by our tests."], "structure": {"cell": {"a": 6.614, "b": 11.459, "c": 7.222, "beta": 107.82}, "sites": [["Na", "2a", 0, 0, 0], ["Na", "4g", 0, 0.337, 0], ["Sc", "2d", 0, 0.5, 0.5], ["Al", "4h", 0, 0.1673, 0.5], ["Se", "4i", 0.2218, 0, 0.7089], ["Se", "8j", 0.244, 0.3261, 0.7093]], "relaxed_in": "r²SCAN", "starting_structure": "a calculated one from the Alexandria database"}, "values": {"mean_charges_e": {"Na": 0.85, "Sc": 1.83, "Al": 2.23, "Se": -1.47}, "mean_basin_volumes_Å3": {"Na": 9.5, "Sc": 10.7, "Al": 5.8, "Se": 35.0}}, "ground_state": {"method": "r²SCAN", "program": "our DFT code", "energy_above_hull_meV_per_atom": 56, "magnetic_order": "none"}, "run_times": {"this_property": ["Our DFT code, r²SCAN single point with Bader charges (12 atoms, 180 k-points): 38 s on 4 vCPUs (Intel Xeon)."]}}